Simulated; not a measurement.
{"formula": "MoTeO6", "space_group": "R-3", "property": "point defect", "of": {"defect": "interstitial H"}, "method": {"name": "r²SCAN supercell at one k-point, searched from several starting structures in PBEsol, corrected for its size, and set against HSE06's band edges", "program": "VASP 6.6.1, with our DFT code for the band edges and the permittivity, and pydefect 0.10.1 for the correction"}, "notes": ["Charges from +1 to −1 were calculated, in a supercell of 64 atoms whose images lie 10.1 Å apart. There, at one mean-value k-point, away from Γ, VASP relaxed ten defect structures with PBEsol, and then, with r²SCAN, the best at each charge that the defect held. A relaxation stops, often at its first step in the second functional, once it is predicted to gain under 4 meV more in the first or 8 meV in the second, and that gain is counted. One that runs out of steps may have up to 50 meV left. The size correction (after Kumagai and Oba) uses a static permittivity of 50 to 61 by axis.", "Only its likeliest places were calculated, so a lower one may have been missed. Only the nearest neighbours are listed, so longer bonds may be left out. In such a compound of Mo, HSE06's gap may be too wide as well as too narrow, and the levels' depths err with it. The edges' error also passes into the formation energies of charged states, and of those with a shallow or localised carrier.", "The remaining notes are on the crystal's structure and ground state.", "The gap in r²SCAN is typically 20 to 30% too narrow, by our tests."], "caution": "Some of these results are doubtful; see the notes after them.", "values": {"host_band_gap_eV": 2.87, "stable_charges": [1, -1], "transition_levels": [{"charges": "+1/-1", "above_valence_band_eV": 2.73, "below_conduction_band_eV": 0.14}], "formation_energy_with_fermi_level_at_valence_band_top_eV": {"+1": -2.11, "-1": 3.36}, "formation_energy_with_fermi_level_in_mid_gap_eV": -0.68, "growth_for_these_energies": {"chemical_potentials_from_elements_at_0_K_eV": {"H": -1.44}, "in_equilibrium_with": ["the phases into which the crystal would decompose, in its place", "solid TeO₃ from the Materials Project", "solid Te₂O₅ from the Materials Project", "solid HTeO₃ from the Materials Project"]}}, "structure": {"cell": {"a": 5.05, "c": 13.12}, "sites": [["Mo", "3a", 0, 0, 0], ["Te", "3b", 0, 0, 0.5], ["O", "18f", -0.0002, 0.3927, 0.2506]], "relaxed_in": "r²SCAN", "starting_structure": "a calculated one from the Alexandria database"}, "ground_state": {"method": "r²SCAN", "program": "our DFT code", "energy_above_hull_meV_per_atom": 56, "magnetic_order": "none"}, "notes_on_the_results": {"notes": ["Aligned by the mean electrostatic potential, HSE06's valence-band top lies 0.76 eV below r²SCAN's, and its conduction-band bottom 0.16 eV above r²SCAN's, whose gap is 1.95 eV with the supercell's settings. These values leave out spin–orbit coupling, which hardly changes the ground state's gap. Unless it is said below, a deep level stays put while those edges move, so its depth changes by that edge's shift.", "The level (+1/−1) takes more than one electron at once (negative U), and there the charge 0 lies 0.14 eV higher by a hydrogen-like estimate.", "At a charge of +1, it has 1 O at 1.06 Å. At a charge of −1, it has 1 O at 1.06 Å.", "By these energies the crystal can't form from O₂ at 1000 K and 1 bar (−1.10 eV for O), so, of the growths that its competing phases allow, the one that needs the least of that gas is taken, whether or not it is the best. These energies put the crystal 56 meV per atom above its competing phases of other formulas, so it is taken as level with them, which narrows the chemical potentials' range or fixes them. From H₂ gas at 1000 K and 1 bar, whatever else that would form, H⁺ costs −2.84 eV with the Fermi level at the valence-band top.", "H is bonded at −1 as it is at +1, so it isn't a hydride there, and the two electrons are on the host.", "Steam and hydrogen's other gaseous compounds are counted only as solids at 0 K, so in a crystal that hydrogen reduces easily the true formation energy is higher. With the Fermi level less than 2.11 eV above the valence-band top its energy is below zero, so it would form until it had pushed the Fermi level back. No growth is in equilibrium with so unstable a crystal. Its own atoms' chemical potentials are on average 0.06 eV higher than those that are used, and one element's may be many times that, which would shift the formation energies, but not the levels."], "on_the_method": {"known_error": "This sort of defect wasn't checked systematically, but donors' levels deeper than 0.1 eV were 0.4 eV from measured ones on average, and anion vacancies' 0.6 eV; formation energies were 0.5 eV off for Schottky and Frenkel pairs, nearly all in halides, and a like calculation of neutral oxygen vacancies was 0.8 eV off."}}, "run_times": {"this_property": ["Our DFT code, r²SCAN single point (8 atoms, 98 k-points): 6 s on 4 vCPUs (Intel Xeon).", "Our DFT code, HSE06 single point with band energies (8 atoms, 98 k-points, bands at 3 k-points): 28 s on 16 vCPUs (Intel Xeon).", "Our DFT code, r²SCAN single point with band energies (8 atoms, 6×6×6 k-mesh, bands at 4 k-points): 7 s on 4 vCPUs (Intel Xeon).", "Our DFT code, r²SCAN DFPT Γ-point phonons, permittivity and Born charges with their ground state (8 atoms, 162 k-points, further k-points of its own for the field's response): 69 s on 16 vCPUs (Intel Xeon).", "pydefect, finite-size charge corrections, 11 runs: 2 to 3 s each on 4 vCPUs, summing to 24 s.", "Its runs, timed or not, include those on the perfect crystal, and any on an element, but not those behind its hull of competing phases."]}}